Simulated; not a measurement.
{"formula": "Sr3Al2As4", "space_group": "C2/c", "property": "point defect", "of": {"defect": "La on Sr's site", "site": ["Sr", "4e", 0, 0.0982, 0.25]}, "method": {"name": "r²SCAN+rVV10 supercell at one k-point, searched from several starting structures in PBEsol, corrected for its size, and set against HSE06's band edges", "program": "VASP 6.6.1, with our DFT code for the band edges and the permittivity, and pydefect 0.10.1 for the correction", "known_error": "Twenty donors' levels were 0.15 eV from measured ones on average, but the seven deeper than 0.1 eV were 0.4 off and the worst 1.4; formation energies were 0.5 eV off for Schottky and Frenkel pairs, nearly all in halides, and a like calculation of neutral oxygen vacancies was 0.8 eV off."}, "notes": ["Charges from +1 to −3 were calculated, in a supercell of 54 atoms whose images lie 10.4 Å apart. There, at one mean-value k-point, away from Γ, VASP relaxed 21 defect structures with PBEsol, and then, with r²SCAN+rVV10, the best at each charge that the defect held. A relaxation stops, often at its first step in the second functional, once it is predicted to gain under 4 meV more in the first or 8 meV in the second, and that gain is counted. One that runs out of steps may have up to 50 meV left. The size correction (after Kumagai and Oba) uses a static permittivity of 13.6 to 17.4 by axis. Of two sites it is on the one that is lowest at a charge of +1, by 0.24 eV in PBEsol. Its other charges were started only there, and on another site its levels may differ.", "The remaining notes are on the crystal's structure and ground state.", "The gap in r²SCAN+rVV10 is typically 20 to 30% too narrow, by our tests."], "caution": "Some of these results are doubtful; see the notes after them.", "values": {"host_band_gap_eV": 1.78, "stable_charges": [1, 0], "transition_levels": [{"charges": "+1/0", "above_valence_band_eV": null, "below_conduction_band_eV": null}], "formation_energy_with_fermi_level_at_valence_band_top_eV": {"+1": -0.42, "0": null, "-1": 3.07, "-2": 5.15}, "formation_energy_with_fermi_level_in_mid_gap_eV": 0.46, "growth_for_these_energies": {"favours_the_defect": "most", "chemical_potentials_from_elements_at_0_K_eV": {"La": -2.45, "Sr": -1.89}, "in_equilibrium_with": ["elemental Al", "solid AlAs from the Materials Project", "solid LaAs from the Materials Project"]}, "unpaired_electrons": {"+1": 0, "0": 1}}, "structure": {"cell": {"a": 13.5, "b": 10.442, "c": 6.806, "beta": 90.48}, "sites": [["Sr", "4e", 0, 0.0982, 0.25], ["Sr", "8f", 0.1221, 0.3704, 0.5381], ["Al", "8f", 0.205, 0.1234, 0.9189], ["As", "8f", 0.116, 0.3245, 0.0245], ["As", "8f", 0.159, 0.0822, 0.5741]], "relaxed_in": "r²SCAN+rVV10", "starting_structure": "a calculated one from the Materials Project"}, "ground_state": {"method": "r²SCAN+rVV10", "program": "our DFT code", "energy_above_hull_meV_per_atom": 0, "magnetic_order": "none"}, "notes_on_the_results": {"notes": ["Aligned by the mean electrostatic potential, HSE06's valence-band top lies 0.19 eV below r²SCAN+rVV10's, and its conduction-band bottom 0.12 eV above r²SCAN+rVV10's, whose gap is 1.46 eV with the supercell's settings. Unless it is said below, a deep level stays put while those edges move, so its depth changes by that edge's shift.", "It isn't known whether the defect can turn negative.", "At a charge of +1, it has 6 As at 3.04 to 3.21 Å and 2 Al at 3.61 Å, where Sr had 6 As at 3.07 to 3.23 Å and 2 Al at 3.59 Å. At a charge of 0, with one unpaired electron and 53% of the atoms' spin on one La, it has 6 As at 3.05 to 3.19 Å and 2 Al at 3.61 Å, where Sr had 6 As at 3.07 to 3.23 Å and 2 Al at 3.59 Å.", "The following capture's numbers are only for information, and aren't settled, since the energy of one of its two charges isn't. At a charge of 0 the defect can capture a hole from the valence-band top, which frees 1.54 eV. The atoms then move, by 1.7 amu^½ Å in mass-weighted distance, and give 0.15 eV to phonons, so the emission peaks at 1.39 eV. Of that relaxation, 0.08 eV is the correction for the cell's size, mostly for the ions' polarisation beyond it. The motion and its forces are only those within the cell. They relax too little within the cell for the phonons' energy to be told from noise, but by a classical estimate the band is 0.21 eV wide at half its height at 300 K. As it came, that energy is 25 meV, for a Huang–Rhys factor of 5.8, which is only for information. The two states' parabolas cross 3.3 eV up, which is the classical barrier to capture without light. Any error in HSE06's gap passes into these energies.", "Where La has a partly filled d or f shell, its levels are less sure, since r²SCAN misplaces such a shell. At a charge of −1 the extra electrons spread widely from each of the search's usual starting structures that settled in PBEsol, whose conduction band lies too low. So four distorted starting structures were relaxed again at a k-point where that band lies 0.19 eV higher. None gave a settled structure with those electrons localised in the gap. A DX centre isn't ruled out.", "At a charge of 0 the electron settles on La, whose empty 4f levels r²SCAN puts too low, so that charge's energy and levels aren't settled.", "These numbers aren't settled, and are only for information. With the Fermi level at the valence-band top, the formation energy came out at 1.11 eV at a charge of 0. Counted from the valence-band top, the runs put the level (+1/0) at 1.53 eV.", "With the Fermi level at the valence-band top, the formation energy is 7.67 eV at a charge of −3. By these runs that charge is never stable, and in a larger cell the defect may not keep it.", "With the Fermi level less than 0.42 eV above the valence-band top its energy is below zero, so it would form until it had pushed the Fermi level back.", "At a charge of −1 and −2, where it isn't stable, the last carriers may be the band's own, which only so small a cell holds near the defect. Only the nearest neighbours are listed, so longer bonds may be left out."]}, "run_times": {"this_property": ["Our DFT code, r²SCAN single point (18 atoms, 24 k-points): 7 s on 4 vCPUs (AMD EPYC).", "Our DFT code, r²SCAN single point (18 atoms, 90 k-points): 14 s on 16 vCPUs (AMD EPYC).", "Our DFT code, r²SCAN single point with band energies (18 atoms, 24 k-points, bands at 64 k-points): 16 s on 16 vCPUs (AMD EPYC).", "Our DFT code, r²SCAN single point with band energies, 2 runs (18 atoms): 12 s (24 k-points, bands at 5 k-points) and 27 s (50 k-points, bands at 4 k-points) on 4 vCPUs (AMD EPYC).", "Our DFT code, HSE06 single point with band energies (18 atoms, 36 k-points, bands at 1 k-point): 2.2 min on 32 vCPUs (AMD EPYC).", "Our DFT code, r²SCAN DFPT Γ-point phonons, permittivity and Born charges with their ground state (18 atoms, 30 k-points, further k-points of its own for the field's response): 7.4 min on 16 vCPUs (Intel Xeon).", "pydefect, finite-size charge corrections, 28 runs: 2 to 3 s each on 4 vCPUs, summing to 63 s.", "Its runs, timed or not, include those on the perfect crystal, and any on an element, but not those behind its hull of competing phases."]}}